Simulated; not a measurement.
{"formula": "InIrO4", "space_group": "P2/c", "property": "phonon spectrum", "method": {"name": "harmonic phonons by finite displacements in r²SCAN", "program": "Our DFT code for the forces and phonopy 4.13 for the interpolation, with our own scripts for the force constants and sums", "known_error": "In our tests of r²SCAN, 11 of 136 crystals with a measured structure had an imaginary mode, and in 7 crystals whose lowest mode was at 20i to 73i cm⁻¹, VASP's lay within 9 cm⁻¹ of it."}, "notes": ["The force constants are from frozen waves at 8 distinct wavevectors, on a superlattice that is at least 9 Å across.", "The electrons are smeared by 0.15 eV, which weakens any anomaly that comes from the Fermi surface.", "The zone's boundary is listed only where a wave doubles the cell.", "The k-points can move a metal's low modes far: in our tests a denser mesh raised one by half in one metal, and made a large imaginary one real in another.", "The spectrum is that of this magnetic state, and weak moments that the real metal lacks could hide an instability.", "The dispersion's lines are in the reciprocal axes of the conventional cell, and run from Γ up to the wave that doubles the primitive cell. A point with * is interpolated, which is least sure for the lowest branches, and can make a real mode imaginary. On a superlattice under 10 Å across, a low mode with * can be off by half or more, as one was in our test of HfVGe.", "A negative frequency is an imaginary one.", "Wavevectors q are in the reciprocal axes of the conventional cell.", "The values leave out spin–orbit coupling.", "The remaining notes are on the crystal's structure and ground state.", "Without a U, r²SCAN can turn an insulating oxide or halide with moments into a metal.", "The magnetic orders were compared without spin–orbit coupling, which is strong on Ir, and can change which is lowest.", "r²SCAN can give a metal moments that are too large, or that the real one lacks, and can choose the wrong order."], "caution": "Some of these results are doubtful; see the notes after them.", "structure": {"cell": {"a": 4.616, "b": 5.768, "c": 5.313, "beta": 92.75}, "sites": [["In", "2e", 0, 0.1615, 0.25], ["Ir", "2f", 0.5, 0.6448, 0.25], ["O", "4g", 0.2467, 0.1269, 0.596], ["O", "4g", 0.2839, 0.3967, 0.0607]], "relaxed_in": "r²SCAN", "starting_structure": "a calculated one from the Open Quantum Materials Database"}, "values": {"has_imaginary_modes": null, "most_imaginary_frequency_cm-1": null, "most_imaginary_at": null, "highest_frequency_cm-1": null, "optical_frequencies_at_gamma_cm-1": null, "frequencies_at_zone_boundary_cm-1": null, "dispersion_cm-1": null, "density_of_states": null, "mean_frequency_cm-1": null, "zero_point_energy_meV_per_atom": null, "vibrational_entropy_J_per_K_mol_atoms": null, "isochoric_heat_capacity_J_per_K_mol_atoms": null}, "ground_state": {"method": "r²SCAN", "program": "our DFT code", "energy_above_hull_meV_per_atom": 81, "magnetic_order": "antiferromagnetic"}, "notes_on_the_results": {"notes": ["The imaginary modes weren't calculated again with more k-points, although too few can make one where the bands are steep.", "There are imaginary modes at 1 of the 8 wavevectors that were calculated. The lowest calculated mode is 115i cm⁻¹ at Γ. It has 71% of its kinetic energy on O, 17% on In and 12% on Ir. O moves furthest. So in r²SCAN the crystal would distort at 0 K, but that functional can invent such a mode in a magnetic metal. In our test it gave a stable ferromagnet (hcp Co) a mode of about 250i cm⁻¹ in two codes, where PBEsol has a real one at 266 cm⁻¹. Only one calculated wavevector has an imaginary mode, and a large one, as in that test. So it may well be invented, and no number here counts as a value.", "The sums over the modes don't count as values, since they need every mode to be real. With every imaginary mode, which is 0.1% of all, taken as a real one of the same size, the sums over the zone give a mean frequency of 353 cm⁻¹, a zero-point energy of 65.7 meV per atom, and at 298 K an entropy of 19.8 and a heat capacity of 19.1 J/(K·mol of atoms). The lowest gap in the spectrum runs from 367 to 375 cm⁻¹.", "It's calculated as a metal, without LO–TO splitting, so if the real crystal has a gap, the top of each band of modes may be too low.", "The forces are those of its calculated antiferromagnetic order at 0 K.", "The remaining notes are on the crystal's structure and ground state.", "Another structure of this formula, one from OQMD in space group P2_1/c, lies 56 meV per atom below the crystal.", "By the formula's charges, its Ir has four 5d electrons, and in an octahedron spin–orbit coupling usually leaves such an ion with no moment (J = 0). So the real crystal may well have no moments on Ir, and no order of them. In our tests K₂OsBr₆ and Ba₂YIrO₆ kept their moments even with the coupling, though both are really non-magnetic (Warzanowski et al., doi:10.1103/PhysRevB.108.125120, 2023; and Hammerath et al., arXiv:1707.06027, 2017)."]}, "run_times": {"this_property": ["Our DFT code, r²SCAN single point, 85 runs (spin-polarised): from 23 s (24 atoms, 240 k-points) to 3.0 min (48 atoms, 120 k-points) on 16 vCPUs (AMD EPYC), summing to 2.1 h.", "phonopy, phonon spectrum and thermal properties from given force constants (12 atoms): 2 s on 4 vCPUs (AMD EPYC).", "phonopy, phonon density of states from given force constants (12 atoms): 2 s on 4 vCPUs (AMD EPYC).", "phonopy, phonon dispersion from given force constants (12 atoms): 2 s on 4 vCPUs (AMD EPYC).", "Together these used 33 vCPU-hours."]}}